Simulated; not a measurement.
{"formula": "Ta4AlP", "space_group": "P4/mcc", "property": "Bader charges", "method": {"name": "r²SCAN, with Bader's analysis of the density", "program": "our DFT code", "known_error": "In our tests on over 100 crystals, our DFT code's and VASP's mean charges of an element differed by 0.01 e in the median, and by about 0.3 e at most, in perchlorates, where our DFT code's match a calculation with all the electrons."}, "notes": ["A Bader charge is not an oxidation state: in a salt it's usually smaller, and in an alloy it also counts how the atoms share the space.", "Our own script averages the atoms' charges, and gives any maximum of the density on a bond between two like atoms of a non-metal or metalloid to those atoms.", "Electrons between the atoms, as in an electride, count as an atom's unless the density has a maximum there.", "The values leave out spin–orbit coupling."], "structure": {"cell": {"a": 6.159, "c": 5.139}, "sites": [["Ta", "8m", 0.1734, 0.3505, 0], ["Al", "2a", 0, 0, 0.25], ["P", "2c", 0.5, 0.5, 0.25]], "relaxed_in": "r²SCAN", "starting_structure": "a calculated one from the Alexandria database"}, "values": {"mean_charges_e": {"Ta": 0.5, "Al": -0.35, "P": -1.64}, "mean_basin_volumes_Å3": {"Ta": 17.0, "Al": 14.0, "P": 15.7}}, "ground_state": {"method": "r²SCAN", "program": "our DFT code", "energy_above_hull_meV_per_atom": 71, "magnetic_order": "none"}, "notes_on_the_results": {"notes": ["The remaining notes are on the crystal's structure and ground state.", "Spin–orbit coupling takes the ground state's density of states at the Fermi level from 0.46 to 0.28 per eV per atom."]}, "run_times": {"this_property": ["Our DFT code, r²SCAN single point with Bader charges (12 atoms, 432 k-points): 58 s on 4 vCPUs (AMD EPYC)."]}}